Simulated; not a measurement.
{"formula": "HgCr2Se4", "space_group": "Fd-3m", "property": "relaxed structure and ground state", "method": {"name": "r²SCAN+D4", "program": "dft", "in_general": "The crystal is relaxed with density functional theory in a plane-wave PAW code, using r²SCAN+D4, with spin. That is r²SCAN, a meta-GGA functional, with the D4 correction for dispersion forces. DFT starts from a learned potential's guess (PET-MAD or PET-OMat) where that lies near the starting structure, and from the starting structure too where the guess goes far. A few collinear magnetic orders are tried wherever a moment survives, and the relaxation keeps the starting symmetry unless such an order lowers it. All this is at 0 K, for perfectly ordered crystals, without zero-point energy, spin–orbit coupling or a Hubbard U. D4 adds an attraction between pairs of atoms, whose strength goes by their elements, their numbers of neighbours and their estimated charges, and a term for triples. For many elements the pairs' strength can change abruptly with the number of neighbours, which put steps of up to 40 meV per atom in the energies of their measured crystals as we scaled the cells. Such steps turned up with Be, Na, Mg, K, Ca, Cr, Mn, Fe, Co, Ni, Rb, Sr, Tc, Ru, Pd, In, Sn, Cs, Ba, Eu, Re, Os, Tl and Pb, though seldom with some of them. Smaller ones, of up to about 7 meV per atom, also turned up with some of the other elements, most often Mo and W.", "caveats": ["In our tests, without D4, r²SCAN made most magnetic metals' net moments too large, a few by over half. A weak moment can be several times too large, and even a large one may not be real.", "The ground state's runs didn't search the filling of the open d or f shell, so a state of lower energy, perhaps with a gap, may have been missed."]}, "notes": ["In our tests, without D4, r²SCAN made most magnetic metals' net moments too large, a few by over half. A weak moment can be several times too large, and even a large one may not be real.", "The dispersion term of r²SCAN+D4 can change abruptly with an atom's number of neighbours. As we scaled measured crystals' cells, this put steps of up to 41 meV per atom in the energies of some with Cr. We didn't check this crystal or its elements' references for such a step. One could make its cell and energy wrong."], "values": {"volume_Å3_per_atom": 22.38, "density_g_per_cm3": 6.58, "formation_energy_eV_per_atom": -0.719, "band_gap_eV": 0.0, "magnetic_order": "ferromagnetic", "net_spin_moment_μB_per_formula_unit": 6.0, "largest_atomic_spin_moment_μB": 2.93}, "structure": {"origin_choice": 2, "cell": {"a": 10.782}, "sites": [["Hg", "8a", 0.125, 0.125, 0.125], ["Cr", "16d", 0.5, 0.5, 0.5], ["Se", "32e", 0.2652, 0.2652, 0.2652]], "relaxed_in": "r²SCAN+D4", "starting_structure": "a calculated one from the Materials Project", "before_relaxation": {"space_group": "Fd-3m", "origin_choice": 2, "cell": {"a": 10.838}, "sites": [["Hg", "8a", 0.125, 0.125, 0.125], ["Cr", "16d", 0.5, 0.5, 0.5], ["Se", "32e", 0.2655, 0.2655, 0.2655]]}}, "notes_on_the_results": {"notes": ["Relaxed HgCr₂Se₄: space group Fd-3m, 14 atoms in the primitive cell, 22.38 Å³ per atom, 6.58 g/cm³", "Neighbours: Hg has 4 Se at 2.62 Å [HgSe₄ tetrahedron]. Cr has 6 Se at 2.54 Å [CrSe₆ octahedron, angles 82 to 98°]. Se has 3 Cr at 2.54 Å and 1 Hg at 2.62 Å. The shortest Cr–Cr distance is 3.81 Å.", "Formation energy: −0.719 eV per atom, from solid Hg (space group R-3m), antiferromagnetic bcc Cr (space group Im-3m) and trigonal Se (space group P3_121).", "Magnetism: ferromagnetic, with a net moment of 6.00 μB per formula unit (μ₀M = 0.446 T). The moments within atomic spheres, whose radii are about 0.4 of each atom's shortest bond and so grow with it, are Cr 2.93, Se −0.10 μB.", "This is the lowest state found from six collinear starts. On the structure relaxed from parallel spins, rougher runs with fewer k-points give the states these energies in meV per Cr, by the share of Cr–Cr pairs that are opposed: parallel, 0; 1/4 at 3.81 Å and half at 6.60 Å, +17.0; 1/3 at 3.81 Å and 2/3 at 6.60 Å, +22; 2/3 at 3.81 Å and 1/3 at 6.60 Å, +53. With each relaxed and with the full k-points, the best other state lies 16.9 meV per Cr higher. The gap depends on that small lead: on the k-points of the final runs in r²SCAN+D4, the opposed order at +16.9 meV per Cr has a gap of about 0.7 eV, where this one has none. The list leaves out further states, from +61 up.", "Band gap (r²SCAN+D4): none, or under 0.05 eV, as the valence and conduction bands touch or nearly do. They are at most 0.02 eV apart, and the search goes no further. The density of states at the Fermi level, averaged over about 0.1 eV, is under 0.02 per eV per atom. It is a half-metal: the majority spin has a gap of 0.64 eV, with the Fermi level 0.15 eV above the gap's lower edge."]}, "run_times": {"this_calculation": ["r²SCAN+D4 single point, 4 runs (14 atoms): from 5 s (5×5×5 k-mesh, light settings) to 37 s (3×3×3 k-mesh, spin-polarised) on 4 vCPUs, summing to 59 s.", "r²SCAN+D4 single point, 7 runs (spin-polarised): from 10 s (14 atoms, 8×8×8 k-mesh) to 1.9 min (28 atoms, 256 k-points) on 16 vCPUs, summing to 3.6 min.", "r²SCAN+D4 relaxation, 2 runs (spin-polarised): 9 s (14 atoms, 5×5×5 k-mesh, 6 steps) and 1.8 min (28 atoms, 256 k-points, 4 steps) on 16 vCPUs.", "r²SCAN+D4 single point with band energies, 5 runs (14 atoms, 8×8×8 k-mesh, spin-polarised): from 9 s (bands at 2 k-points) to 19 s (bands at 109 k-points) on 16 vCPUs, summing to 64 s.", "Together these used 1.8 vCPU-hours."]}}